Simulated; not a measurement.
{"formula": "ZnGaON", "space_group": "Pca2_1", "property": "point defect", "of": {"defect": "N vacancy"}, "method": {"name": "r²SCAN supercell at one k-point, searched from several starting structures in PBEsol, corrected for its size, and set against HSE06's band edges", "program": "VASP 6.6.1, with our DFT code for the band edges and the permittivity, and pydefect 0.10.1 for the correction", "known_error": "Seven anion vacancies' levels were 0.6 eV from measured ones on average; formation energies were 0.5 eV off for Schottky and Frenkel pairs, nearly all in halides, and a like calculation of neutral oxygen vacancies was 0.8 eV off."}, "notes": ["Charges from +3 to −1 were calculated, in a supercell of 64 atoms whose images lie 10.0 Å apart. There, at one mean-value k-point, away from Γ, VASP relaxed 13 defect structures with PBEsol, and then, with r²SCAN, the best at each charge that the defect held. A relaxation stops, often at its first step in the second functional, once it is predicted to gain under 4 meV more in the first or 8 meV in the second, and that gain is counted. One that runs out of steps may have up to 50 meV left. The size correction (after Kumagai and Oba) uses a static permittivity of 9.0 to 10.6 by axis.", "The remaining notes are on the crystal's structure and ground state.", "The gap of an oxide of Zn, Cd, In or tetravalent Sn in r²SCAN is often half the real one."], "caution": "Some of these results are doubtful; see the notes after them.", "values": {"host_band_gap_eV": 2.68, "stable_charges": [3, 1, 0], "further_charges_may_be_stable": true, "transition_levels": [{"charges": "+3/+1", "above_valence_band_eV": 0.62, "below_conduction_band_eV": 2.06}, {"charges": "+1/0", "above_valence_band_eV": 2.65, "below_conduction_band_eV": 0.03, "kind": "shallow donor"}], "formation_energy_with_fermi_level_at_valence_band_top_eV": {"+3": -1.24, "+2": -0.52, "+1": -0.01, "0": 2.64}, "formation_energy_with_fermi_level_in_mid_gap_eV": 1.33, "growth_for_these_energies": {"chemical_potentials_from_elements_at_0_K_eV": {"N": -0.81}, "in_equilibrium_with": ["elemental Zn", "solid GaN from the Materials Project", "solid ZnO from the Materials Project", "solid ZnGa₂O₄ from the Materials Project"]}, "capture_of_a_carrier": {"charge_before": 3, "captures": "electron", "zero_phonon_line_eV": 1.95, "relaxation_energy_eV": 0.91, "mean_phonon_energy_meV": 35, "huang_rhys_factor": 26.5, "classical_barrier_to_nonradiative_capture_eV": 0.29, "emission_peak_if_radiative_eV": 1.04, "emission_width_at_300_K_eV": 0.55}}, "structure": {"cell": {"a": 5.561, "b": 6.41, "c": 5.206}, "sites": [["Zn", "4a", 0.0792, 0.1336, 0], ["Ga", "4a", 0.0876, 0.6168, 0.0008], ["O", "4a", 0.0735, 0.1325, 0.3904], ["N", "4a", 0.0905, 0.6184, 0.3694]], "relaxed_in": "r²SCAN", "starting_structure": "a calculated one from the Open Quantum Materials Database"}, "ground_state": {"method": "r²SCAN", "program": "our DFT code", "energy_above_hull_meV_per_atom": 10, "magnetic_order": "none"}, "notes_on_the_results": {"notes": ["Aligned by the mean electrostatic potential, HSE06's valence-band top lies 0.64 eV below r²SCAN's, and its conduction-band bottom 0.32 eV above r²SCAN's, whose gap is 1.72 eV with the supercell's settings. Unless it is said below, a deep level stays put while those edges move, so its depth changes by that edge's shift.", "The level (+3/+1) takes more than one electron at once (negative U), and there the charge +2 lies 0.10 eV higher. The level (+1/0) is shallow: no deeper state of its electron was found by a search that began in PBEsol, and a hydrogen-like model with a calculated band mass of 0.2 free-electron masses binds it by roughly 0.029 eV.", "At a charge of +3, its 3 nearest Ga (at first 1.92 Å away) move about 0.45 Å outwards, and its nearest Zn (at first 1.97 Å away) moves about 0.5 Å outwards. At a charge of +1, its 3 nearest Ga (at first 1.92 Å away) move by under 0.05 Å on average, and its nearest Zn (at first 1.97 Å away) moves about 0.15 Å inwards.", "By these energies the crystal can't form from N₂ and O₂ at 1000 K and 1 bar (−1.03 eV for N and −1.10 eV for O), so the growth that needs the least of those gases is taken, whether or not it is the best.", "At a charge of +3 the defect can capture an electron from the conduction-band bottom, which frees 1.95 eV. The atoms then move, by 4.5 amu^½ Å in mass-weighted distance, and give 0.91 eV to phonons, so the emission peaks at 1.04 eV. Of that relaxation, 0.14 eV is the correction for the cell's size, mostly for the ions' polarisation beyond it. The motion and its forces are only those within the cell. By the forces that set off that motion, the phonons' mean energy is 35 meV, and so the Huang–Rhys factor is 26. That makes the band 0.42 eV wide at half its height in the cold, and 0.55 eV at 300 K. The two states' parabolas cross 0.29 eV up, which is the classical barrier to capture without light. Any error in HSE06's gap passes into these energies. This capture is at the level (+3/+2), 0.72 eV above the valence-band top and 1.95 eV below the conduction-band bottom. That isn't among the levels above, since the state at a charge of +2 misses being stable by 0.10 eV where it comes nearest. In that state, with one unpaired electron, its 3 nearest Ga (at first 1.92 Å away) move about 0.2 Å outwards, and its nearest Zn (at first 1.97 Å away) moves about 0.2 Å outwards. Stiff modes rule the phonons' mean energy, so the Huang–Rhys factor is a lower bound. In our tests in GaN, this method's emission peaks were 0.15 to 0.9 eV too low.", "No search was made for a distortion that traps its electron on the host's atoms, and one so light is taken to stay free.", "With the Fermi level at the valence-band top, O on N's site and a distant vacancy of O together cost 1.8 eV less, so there this vacancy may turn into such a pair.", "With the Fermi level at the valence-band top, the formation energy is 6.00 eV at a charge of −1. By these runs that charge is never stable, and in a larger cell the defect may not keep it.", "With the Fermi level less than 0.41 eV above the valence-band top its energy is below zero, so it would form until it had pushed the Fermi level back.", "The level (+3/+1) lies inside r²SCAN's own valence band, and would leave the gap if it moved with that edge to HSE06's. HSE06 often makes so wide a gap too narrow, by a few tenths of an eV or, in the widest, by over 2 eV, so levels may lie further from one edge or both than is given, and one just inside the true gap may be missed. The edges' error also passes into the formation energies of charged states, and of those with a shallow or localised carrier.", "The remaining notes are on the crystal's structure and ground state.", "The crystal lies 10 meV per atom above another structure of this formula, one from our own calculations in space group P3m1."]}, "run_times": {"this_property": ["Our DFT code, r²SCAN single point (16 atoms, 48 k-points): 11 s on 4 vCPUs (AMD EPYC).", "Our DFT code, HSE06 single point (16 atoms, 54 k-points): 50 s on 16 vCPUs (AMD EPYC).", "Our DFT code, r²SCAN single point with band energies (16 atoms, 108 k-points, bands at 4 k-points): 19 s on 4 vCPUs (AMD EPYC).", "Our DFT code, r²SCAN DFPT Γ-point phonons, permittivity and Born charges with their ground state (16 atoms, 96 k-points, further k-points of its own for the field's response): 70 s on 16 vCPUs (AMD EPYC).", "pydefect, finite-size charge corrections, 16 runs: 2 to 3 s each on 4 vCPUs (AMD EPYC), summing to 37 s.", "Its runs, timed or not, include those on the perfect crystal, and any on an element, but not those behind its hull of competing phases."]}}